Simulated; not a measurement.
{"formula": "TmPt3", "space_group": "Pm-3m", "property": "relaxed structure and ground state", "method": {"name": "r²SCAN+D4", "program": "our DFT code", "in_general": "The crystal is relaxed with density functional theory in our DFT code, a plane-wave PAW code, using r²SCAN+D4, with spin. That is r²SCAN, a meta-GGA functional, with the D4 correction for dispersion forces. DFT starts from a learned potential's guess (PET-MAD or PET-OMat) where that lies near the starting structure, and from the starting structure too where the guess goes far. A few collinear magnetic orders are tried wherever a moment survives, and the relaxation keeps the starting symmetry unless such an order lowers it. All this is at 0 K, for perfectly ordered crystals, without zero-point energy, spin–orbit coupling or a Hubbard U. D4 adds an attraction between pairs of atoms, whose strength goes by their elements, their numbers of neighbours and their estimated charges, and a term for triples. For many elements the pairs' strength can change abruptly with the number of neighbours, which put steps of up to 40 meV per atom in the energies of their measured crystals as we scaled the cells. Such steps turned up with Be, Na, Mg, K, Ca, Cr, Mn, Fe, Co, Ni, Rb, Sr, Tc, Ru, Pd, In, Sn, Cs, Ba, Eu, Re, Os, Tl and Pb, though seldom with some of them. Smaller ones, of up to about 7 meV per atom, also turned up with some of the other elements, most often Mo and W.", "caveats": ["Holding 4f in the core leaves false steps in formation energy. Beyond La's own error against measurement, our sesquioxides in plain r²SCAN are bound too weakly by 0.4 eV for each Pr, 0.25 for Nd and 0.1 for Sm, and too strongly by up to 0.1 for Tb to Er and 0.2 for Tm.", "The steps are smaller in alloys. The energy above competing phases mostly cancels these steps. A frozen 4f shell overstates the lanthanides' contraction. In our r²SCAN tests against measured cells, insulators' volumes were typically 2% too large with Pr or Nd and 1 to 2% too small with Dy to Tm, against 0.5% too large with Y, La or Lu.", "Our PAW files hold the 4f electrons of Tm in the core, as those of a trivalent ion, so its 4f moments and levels are left out unless a method treats that shell by name."]}, "notes": ["Tm is calculated as trivalent, with its 4f electrons held in the core, so their moment and levels are left out. Its PAW file is pslibrary's, regenerated by Quantum ESPRESSO 7.5's atomic code with an added f projector that was set by agreement with VASP.", "Holding 4f in the core leaves false steps in formation energy. Beyond La's own error against measurement, our sesquioxides in plain r²SCAN are bound too weakly by 0.4 eV for each Pr, 0.25 for Nd and 0.1 for Sm, and too strongly by up to 0.1 for Tb to Er and 0.2 for Tm. Gd's and Lu's, with 4f in the valence, are 0.15 and 0.2 too weak on that scale. The steps are smaller in alloys. The energy above competing phases mostly cancels these steps. A frozen 4f shell overstates the lanthanides' contraction. In our r²SCAN tests against measured cells, insulators' volumes were typically 2% too large with Pr or Nd and 1 to 2% too small with Dy to Tm, against 0.5% too large with Y, La or Lu."], "structure": {"cell": {"a": 4.044}, "sites": [["Tm", "1a", 0, 0, 0], ["Pt", "3c", 0, 0.5, 0.5]], "relaxed_in": "r²SCAN+D4", "starting_structure": "a measured one from the Crystallography Open Database", "before_relaxation": {"space_group": "Pm-3m", "cell": {"a": 4.04}, "sites": [["Tm", "1a", 0, 0, 0], ["Pt", "3c", 0, 0.5, 0.5]]}}, "values": {"volume_Å3_per_atom": 16.54, "density_g_per_cm3": 18.93, "formation_energy_eV_per_atom": -1.17, "band_gap_eV": 0.0, "magnetic_order_without_4f_moments": "none"}, "measured": ["Measured at an unlisted temperature: a = 4.040 Å (Erdmann and Keller, Journal of Solid State Chemistry 7, 40, 1973; COD 1523571). The relaxed volume is 0.3% larger."], "notes_on_the_results": {"notes": ["Relaxed TmPt₃: space group Pm-3m, 4 atoms in the primitive cell, 16.54 Å³ per atom, 18.93 g/cm³", "Neighbours: Tm has 12 Pt at 2.86 Å [cuboctahedron]. Pt has 4 Tm at 2.86 Å and 8 Pt at 2.86 Å [cuboctahedron].", "Formation energy: −1.170 eV per atom, from hcp Tm (space group P6_3/mmc, with weak ferromagnetic 5d moments in r²SCAN+D4) and fcc Pt (space group Fm-3m).", "Magnetism: no moments. No lower state came from starting with parallel spins. Tm's 4f moment is left out, since its 4f electrons are held in the core.", "Band gap (r²SCAN+D4): none, so it is a metal. The density of states at the Fermi level, averaged over about 0.1 eV, is 0.72 per eV per atom."]}, "run_times": {"this_calculation": ["Our DFT code, r²SCAN+D4 single point, 4 runs (4 atoms): from 3 s to 4 s (both of those: 500 k-points, spin-polarised, light settings) on 4 vCPUs (AMD EPYC), summing to 15 s.", "Our DFT code, r²SCAN+D4 relaxation, 2 runs (4 atoms, 5 steps): 4 s (9×9×9 k-mesh) and 8 s (3,456 k-points) on 4 vCPUs (AMD EPYC).", "Our DFT code, r²SCAN+D4 single point with band energies (4 atoms, 686 k-points, bands at 140 k-points): 7 s on 4 vCPUs (AMD EPYC).", "Together these used 2.3 vCPU-minutes."]}}